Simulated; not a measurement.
{"formula": "CeRhPbH2", "space_group": "P6_3/mmc", "property": "optical response and colour of a metal", "method": {"name": "r²SCAN", "program": "dft", "known_error": "In our tests on 21 metals, its reflectance near 633 nm missed the measured one by 4 percentage points in the median, but by 19 to 28 in copper, TiN and AuAl₂, and in an earlier test by 38 in VN."}, "notes": ["The spectrum is that of independent particles, without local fields or spin–orbit coupling. The free electrons' damping isn't calculated, but taken as 0.1 eV. The transitions between bands are smeared by 0.1 eV, and their lifetimes, which would smooth peaks and dips, are left out.", "A reflectance is a flat surface's at normal incidence, and the colour is that of its mirror reflection in daylight. They and ε are means over polarisations. The film is free-standing and has that mean ε, and the sunlight is AM1.5G. The sphere is far smaller than the wavelength, and a value for a range is a mean over photon energy. The dip is the lowest clear local minimum from 390 to 750 nm, and its place is only rough.", "These are the figures of the magnetic order that is given, and can change much with that order. The plasma energy and colour can be far off if the moments are false. Correlation, which makes the electrons of a narrow f band heavier, is left out, so the real plasma energies are probably lower. r²SCAN misplaces the f levels of Ce, so the transitions from or to them are unreliable.", "The lowest plasmon is taken as the first energy at which ε₁ rises through zero with an ε₂ under 2, or under 5 if that zero is sharp. The strongest peak of energy loss can lie far higher. Over 8 eV ε₁ often grazes zero, so the plasmon can be many eV wide, and another zero could have counted. Its energy hasn't been tested against measurement.", "The remaining notes are on the crystal's structure and ground state.", "r²SCAN leaves the 4f electron of trivalent Ce at the Fermi level, which can make an insulator a metal. A partly filled 4f shell has several states in r²SCAN, and a calculation can end in one that is up to 0.1 eV per atom above the lowest.", "r²SCAN can give a metal moments that are too large, or that the real one lacks, and can choose the wrong order."], "caution": "The crystal's structure or ground state is in some doubt; see the notes after the results.", "structure": {"cell": {"a": 4.677, "c": 8.311}, "sites": [["Ce", "2a", 0, 0, 0], ["Rh", "2c", "1/3", "2/3", 0.25], ["Pb", "2d", "1/3", "2/3", 0.75], ["H", "4f", "1/3", "2/3", 0.047]], "relaxed_in": "r²SCAN", "starting_structure": "a calculated one, made by putting other elements into a structure from the Materials Project or the Crystallography Open Database and relaxing it with the learned potential PET-OMat"}, "values": {"unscreened_plasma_energy_of_free_electrons_eV": 3.21, "least_unscreened_plasma_energy_over_polarisations_eV": 2.71, "polarisation_of_plasmon_and_onset": "along c", "lowest_plasmon_eV": 13.11, "interband_onset_eV": null, "reflectance_percent": {"450 nm": 40, "550 nm": 31, "633 nm": 32, "650 nm": 33}, "permittivity_at_633_nm": {"ε1": 3.0, "ε2": 7.6}, "dip_in_reflectance": {"wavelength_nm": 570, "reflectance_percent": 30}, "interband_ε2": {"0.5 eV": 35, "0.75 eV": 24, "1 eV": 22, "1.25 eV": 17, "1.5 eV": 12, "2 eV": 7.3, "3 eV": 12, "5 eV": 7.6}, "colour_CIELAB": {"L*": 64, "a*": 1, "b*": -9, "C*": 9}, "sunlight_absorbed_by_an_opaque_piece_percent": 54, "daylight_through_a_10_nm_film_percent": 47, "width_of_hyperbolic_range_eV": 0.0, "absorption_of_a_small_sphere_in_water_um2_per_um3": {"400 to 700 nm": 14, "700 to 1350 nm": 10}, "mean_interband_ε2_from_800_to_2500_nm": 21}, "ground_state": {"method": "r²SCAN", "program": "dft", "energy_above_hull_meV_per_atom": 0, "magnetic_order": "ferromagnetic", "kind_of_order_is_decided_in_this_method": false}, "notes_on_the_results": {"notes": ["The free electrons' plasma energy is 3.21 eV (2.7 across c and 4.0 along c). The plasmon is given for light polarised along c, where the crystal conducts best. That polarisation's ε₁ first rises through zero at 1.65 eV, but with an ε₂ of 6.3 that is too damped to count as a plasmon. The lowest zero that is sharp, or has little loss, is the plasmon at 13.11 eV.", "Up to 8 eV, the mean ε₂ of the transitions between bands has a local peak of 12 at 3.0 eV. For light polarised along c, the ε₂ of the transitions between bands is already over 1 at 0.3 eV, the lowest energy that is looked at, so no onset is given. A clear window, in which it stays under 1 just above the plasmon, is looked for only where the plasmon lies under 5 eV.", "At 633 nm, by axis, ε is 2.5 + 9.1i across c and 4.0 + 4.6i along c. Depending on the polarisation, it reflects 36% across c and 23% along c, a contrast of 14 points by the unrounded values.", "Between 0.5 and 5 eV, a small sphere of it in water absorbs with its most prominent peak at 1.84 eV, where its cross-section for each volume is 16 μm² per μm³ and ε is 1.0 + 10i for the polarisation that absorbs most. By 5 eV that cross-section has risen further, to 52. The sphere's plasmon needs ε₁ near −3.5 and a small ε₂.", "From 4.13 eV to 4.71 eV, ε₁ is negative for one polarisation and positive for another, and that is the widest of several such stretches. But to count as hyperbolic it has to be larger in size than ε₂ in both, and no such range is 0.05 eV wide. Within that stretch it comes nearest at 4.57 eV, where ε is 0.42 + 7.8i across c and −0.49 + 8.9i along c.", "The remaining notes are on the crystal's structure and ground state.", "The magnetic order is undecided, since the lowest states are too close to rank with confidence."]}, "run_times": {"this_property": ["r²SCAN single point with independent-particle optics (10 atoms, 648 k-points, 82 empty bands, k·p interpolation between the k-points, spin-polarised): 61 min on 4 vCPUs (Intel Xeon)."]}}